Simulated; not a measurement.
{"formula": "Hf2FeRu", "space_group": "P4/mmm", "property": "optical response and colour of a metal", "method": {"name": "r²SCAN", "program": "dft", "known_error": "In our tests on 21 metals, its reflectance near 633 nm missed the measured one by 4 percentage points in the median, but by 19 to 28 in copper, TiN and AuAl₂, and in an earlier test by 38 in VN."}, "notes": ["The spectrum is that of independent particles, without local fields or spin–orbit coupling. The free electrons' damping isn't calculated, but taken as 0.1 eV. The transitions between bands are smeared by 0.1 eV, and their lifetimes, which would smooth peaks and dips, are left out.", "A reflectance is a flat surface's at normal incidence, and the colour is that of its mirror reflection in daylight. They and ε are means over polarisations. The film is free-standing and has that mean ε, and the sunlight is AM1.5G. The sphere is far smaller than the wavelength, and a value for a range is a mean over photon energy. The dip is the lowest clear local minimum from 390 to 750 nm, and its place is only rough.", "These are the figures of the magnetic order that is given, and can change much with that order. The plasma energy and colour can be far off if the moments are false.", "The lowest plasmon is taken as the first energy at which ε₁ rises through zero with an ε₂ under 2, or under 5 if that zero is sharp. The strongest peak of energy loss can lie far higher. Over 8 eV ε₁ often grazes zero, so the plasmon can be many eV wide, and another zero could have counted. Its energy hasn't been tested against measurement.", "The remaining notes are on the crystal's structure and ground state.", "r²SCAN puts the magnetic metals Cr, Fe and Co too low in energy beside many of their compounds, so one that has been made can seem unstable, most of all where that element is among its competing phases.", "r²SCAN can give a metal moments that are too large, or that the real one lacks, and can choose the wrong order."], "values": {"unscreened_plasma_energy_of_free_electrons_eV": 3.61, "least_unscreened_plasma_energy_over_polarisations_eV": 3.34, "polarisation_of_plasmon_and_onset": "along c", "lowest_plasmon_eV": 13.46, "interband_onset_eV": null, "reflectance_percent": {"450 nm": 51, "550 nm": 48, "633 nm": 48, "650 nm": 47}, "permittivity_at_633_nm": {"ε1": 11, "ε2": 19}, "dip_in_reflectance": {"wavelength_nm": 690, "reflectance_percent": 47}, "interband_ε2": {"0.5 eV": 49, "0.75 eV": 35, "1 eV": 24, "1.25 eV": 25, "1.5 eV": 19, "2 eV": 19, "3 eV": 21, "5 eV": 12}, "colour_CIELAB": {"L*": 75, "a*": 0, "b*": -3, "C*": 3}, "sunlight_absorbed_by_an_opaque_piece_percent": 47, "daylight_through_a_10_nm_film_percent": 22, "width_of_hyperbolic_range_eV": 0.0, "absorption_of_a_small_sphere_in_water_um2_per_um3": {"400 to 700 nm": 9.3, "700 to 1350 nm": 5.4}, "mean_interband_ε2_from_800_to_2500_nm": 28}, "structure": {"cell": {"a": 4.508, "c": 3.196}, "sites": [["Hf", "2e", 0, 0.5, 0.5], ["Fe", "1a", 0, 0, 0], ["Ru", "1c", 0.5, 0.5, 0]], "relaxed_in": "r²SCAN", "starting_structure": "a calculated one from the Alexandria database"}, "ground_state": {"method": "r²SCAN", "program": "dft", "energy_above_hull_meV_per_atom": 45, "magnetic_order": "antiferromagnetic"}, "notes_on_the_results": {"notes": ["The free electrons' plasma energy is 3.61 eV (3.3 across c and 4.1 along c). The plasmon is given for light polarised along c, where the crystal conducts best. That polarisation's ε₁ first rises through zero at 0.95 eV, but with an ε₂ of 24 that is too damped to count as a plasmon. The lowest zero that is sharp, or has little loss, is the plasmon at 13.46 eV.", "Up to 8 eV, the mean ε₂ of the transitions between bands has a local peak of 22 at 2.6 eV. For light polarised along c, the ε₂ of the transitions between bands is already over 1 at 0.3 eV, the lowest energy that is looked at, so no onset is given. A clear window, in which it stays under 1 just above the plasmon, is looked for only where the plasmon lies under 5 eV.", "At 633 nm, depending on the polarisation, it reflects 46% across c and 51% along c, a contrast of 5 points.", "The absorption of a small sphere of it in water has no strong, clear peak between 0.5 and 5 eV, but rises to 44 μm² per μm³ by 5 eV. The sphere's plasmon needs ε₁ near −3.5 and a small ε₂.", "From 5.00 eV to 5.28 eV, ε₁ is negative for one polarisation and positive for another, and that is the widest of several such stretches. But to count as hyperbolic it has to be larger in size than ε₂ in both, and no such range is 0.05 eV wide. Within that stretch it comes nearest at 5.16 eV, where ε is −1.5 + 11i across c and 0.97 + 13i along c."]}, "run_times": {"this_property": ["r²SCAN single point with independent-particle optics (8 atoms, 640 k-points, 160-point k-mesh for the optics, 165 bands, k·p interpolation between the k-points, spin-polarised): 3.4 min on 4 vCPUs (AMD EPYC)."]}}